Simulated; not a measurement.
{"formula": "Y3Zn2Ga7", "space_group": "Cmmm", "property": "relaxed structure and formation energy", "method": {"name": "r²SCAN", "program": "dft", "known_error": "On alloys and other crystals with few anions or none in our tests, it missed measured formation enthalpies by 0.05 eV per atom and volumes by 1.5% on average. Its competing phases and elements may have used any of our builds. Put on one zero, their energies agreed within 0.13 meV per atom in nine of ten, but about one magnetic run in fifty ended in another state."}, "notes": ["A learned potential took the relaxation's first steps, and DFT finished it. No distortion of lower symmetry was looked for, except any that an order of spins or orbitals brings, so the crystal may be unstable against one.", "The hull is built from a list of measured and predicted phases of these elements, in the same method. Most of those were relaxed by a learned potential and then loosely by DFT, which in a few left the potential's cell as it was.", "In our tests the cohesive energies of 22 transition metals missed by 0.4 eV per atom on average, and a compound carries its elements' errors in proportion.", "The states at the Fermi level are averaged over about 0.1 eV.", "A label such as Y1 counts that element's sites, in the structure's order.", "The formation energy is relative to hcp Y (ferromagnetic in r²SCAN, unlike the real metal; the moments lower that metal by about 40 meV per Y atom), hcp Zn and α-Ga.", "Our list of phases has no other structure of this formula, so none was compared."], "values": {"formation_energy_eV_per_atom": -0.546, "energy_above_hull_meV_per_atom": 63, "cohesive_energy_eV_per_atom": 3.48, "band_gap_eV": 0.0, "states_at_fermi_level_per_eV_per_atom": 0.37, "unenhanced_sommerfeld_coefficient_mJ_per_K2_per_mol_of_atoms": 0.88, "density_g_per_cm3": 6.4, "volume_Å3_per_atom": 19.15, "magnetic_order": "none", "dimensions_of_bonding": 3, "is_polar": false, "nearest_neighbours_Å": {"Zn–Ga": 2.4, "Y–Ga": 2.94}, "neighbours": {"Y1": "12 Ga (4 at 2.94, 4 at 3.03 and 4 at 3.05 Å) [cuboctahedron]", "Y2": "10 Ga (6 at 3.15, 2 at 3.39 and 2 at 3.40 Å) and 4 Zn at 3.20 Å", "Zn": "5 Ga (1 at 2.40 and 4 at 2.51 Å) and 4 Y at 3.20 Å", "Ga1": "4 Y at 2.94 Å and 8 Ga at 3.04 Å [cuboctahedron]", "Ga2": "1 Zn at 2.40 Å, 2 Ga at 2.42 Å and 6 Y at 3.15 Å", "Ga3": "2 Zn at 2.51 Å (112° apart), 6 Ga (4 at 2.94 and 2 at 3.04 Å) and 4 Y (2 at 3.05 and 2 at 3.39 Å) [distorted cuboctahedron]", "Ga4": "2 Zn at 2.51 Å (111° apart), 6 Ga (4 at 2.94 and 2 at 3.04 Å) and 4 Y (2 at 3.03 and 2 at 3.40 Å) [distorted cuboctahedron]"}, "lowest_mixture_of_other_formulas": [{"formula": "Y2Ga5", "space_group": "C2/m", "share_of_atoms": 0.583, "formation_energy_eV_per_atom": -0.669, "structure_is_by_analogy": true}, {"formula": "YZn2Ga2", "space_group": "I4/mmm", "share_of_atoms": 0.417, "formation_energy_eV_per_atom": -0.524, "structure_is_by_analogy": true}], "energy_above_that_mixture_meV_per_atom": 63}, "structure": {"cell": {"a": 4.165, "b": 26.578, "c": 4.153}, "sites": [["Y", "2a", 0, 0, 0], ["Y", "4j", 0, 0.3156, 0.5], ["Zn", "4i", 0, 0.1365, 0], ["Ga", "2c", 0.5, 0, 0.5], ["Ga", "4i", 0, 0.2267, 0], ["Ga", "4i", 0, 0.4162, 0], ["Ga", "4j", 0, 0.0832, 0.5]], "relaxed_in": "r²SCAN", "before_relaxation": {"source": "a calculated one from the Alexandria database", "space_group": "Cmmm", "cell": {"a": 4.187, "b": 26.924, "c": 4.182}, "sites": [["Y", "2a", 0, 0, 0], ["Y", "4j", 0, 0.3153, 0.5], ["Zn", "4i", 0, 0.1371, 0], ["Ga", "2c", 0.5, 0, 0.5], ["Ga", "4i", 0, 0.2268, 0], ["Ga", "4i", 0, 0.4173, 0], ["Ga", "4j", 0, 0.0831, 0.5]]}}, "notes_on_the_results": {"notes": ["No lower state came from starting with parallel or opposed spins."]}, "run_times": {"relaxation_and_ground_state": ["The learned potential PET-MAD, first guess at the structure, which DFT may not use (12 atoms): 10 s on 4 vCPUs (AMD EPYC).", "r²SCAN single point, 6 runs (12 atoms): from 9 s (288 k-points, light settings) to 17 s (200 k-points, light settings) on 4 vCPUs (AMD EPYC), summing to 89 s.", "r²SCAN single point, 9 runs: from 8 s (12 atoms, 243 k-points, spin-polarised, light settings) to 29 s (24 atoms, 144 k-points, spin-polarised, light settings) on 16 vCPUs, summing to 2.4 min.", "r²SCAN relaxation, 2 runs (12 atoms): 11 s (243 k-points, 5 steps) and 11 s (480 k-points, 4 steps) on 16 vCPUs (AMD EPYC).", "r²SCAN single point with band energies (12 atoms, 196 k-points, bands at 179 k-points): 16 s on 16 vCPUs (AMD EPYC).", "Together these used 55 vCPU-minutes."]}}